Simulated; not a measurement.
{"series": "Selective deposition: CoCp₂ [bis(cyclopentadienyl)cobalt], with no inhibitor, on two surfaces. The first is bare Cu(111), and the second is each member in turn", "what_changes": "the second surface", "about": "These values are gathered from the members' own records, and the series may have further members that aren't given here. A pair of members is compared in the methods that have both. The methods disagree on it if two put it in opposite orders, each by more than any stated margin, and it's otherwise too close to tell if one is within that margin. Signs are counted likewise. A percentage is null where the mean size is within the margin. Agreement between methods doesn't show that they're right.", "quantities": [{"quantity": "log₁₀ of the precursor's uptake on the first surface over that on the second, at 250 °C", "methods_and_checks": ["Plane-wave PAW DFT, on periodic slabs. Learned potentials quenched any glass and proposed the poses and paths, and r²SCAN+rVV10 refined the lowest, so it gives the structures, bond lengths and charges. The other functionals' energies are single points on those structures, with hybrids only where the slab has a gap. A lower pose or path may exist, and only a few sorts of first reaction were searched. Rates are by transition-state theory, with the precursor at 10 Pa, and some vibrations only estimated. They can't exceed the collisions, so methods that reach that limit agree whatever their barriers. The precursor's uptake is how often an empty site gains it for at least a second. Where the bound molecule stays that long, every collision is assumed to count, less any that a calculated saddle before that state turns back. Otherwise it's the collisions times the chance of its likeliest reaction that leaves its central atom there. It has a range where a product can fall back or carry that atom off, or where the whole molecule, if it ignored its neighbours, would fill most sites but leaves within a second, as the further step that uses that state up takes a second or no time. Where r²SCAN+rVV10 has a by-product leave within that second, its calculated exit is the further step, and gives no range. A method that gives a member such a range has no value for it, so the tallies leave it out, and can overstate the agreement. An H that splits off on a metal is assumed not to return. rev-vdW-DF2 and optB88-vdW are close kin, so their agreement shows little. A star marks what is bound to the surface, and ·H a molecule or ligand that has taken up a hydrogen. This method's transition states missed our check against measurements: r²SCAN+rVV10 put 18 of 19, mostly of small molecules on silicon and metals, lower against the gas than experiments do, and was off by 0.38 eV on average (76% of their mean size, or 3.7 decades in a rate at 250 °C), and rev-vdW-DF2 by 0.30 eV (59%). A second check judged r²SCAN+rVV10's mean errors by pass marks that we fixed beforehand. Its measurements are mostly of small molecules, and its desorptions mostly of weakly bound ones, near 200 K. The 55 free-energy barriers to desorption from metals were 22% off, mostly too high, which passes, but is no better than guessing one value for all (rev-vdW-DF2 was 30% off, mostly too low, and misses). Without Au and Ag r²SCAN+rVV10's error is 32%, which would miss. The 31 on bare oxides and graphite were 18% off, which passes (rev-vdW-DF2 was 29% off, and misses). The 20 prefactors of desorption were 1.5 decades off, mostly too high, which only just passes, but is no better than guessing one value for all. The 16 free-energy barriers to a first reaction on metals were 26% off, mostly too low, which misses (rev-vdW-DF2 was 26% off, mostly too low, and misses). The 14 free-energy barriers to a layer's decomposition on metals were 51% off, mostly too high, which misses, and is no better than guessing one value for all (rev-vdW-DF2 was 50% off, and misses). The worst was four times too high, in a perfect layer that left its fragments no free site, and 3 more layers gave no value. The 10 chances that a precursor reacts at a collision were 4.2 decades off, too high in 8, which misses, and is no better than guessing one value for all (rev-vdW-DF2 was 4.0 decades off, too high in 8, and misses). About half of those references are our estimates from the dose that saturates a face, whereas the calculation is for its best site. The 12 chances that H₂ or CH₄ reacts at a collision with a metal were 1.6 decades off, too high in 12, which passes (rev-vdW-DF2 was 1.0 decades off, too high in 10, and passes). The 43 full layers' densities were 27% off, which misses. On metals the outcome was right for 42 of 43 molecules that react on heating, and 18 of 27 that leave whole, which misses. Another 5 of its slowest cases hadn't ended. No rate was checked for a precursor of Mo, Ru or Hf, on a native oxide, or for any precursor on a layer. Such calculations failed our test of whether they predict a measured selectivity. A kinetic rule, which we fixed beforehand, turned their energies into a call of growth on one surface, on the other, or with no selectivity. It was right for 22 of 50 published cases (44%), where always saying “no selectivity” is right for 25. Of the 25 selective cases it got 6 and had 3 backwards, and it called 9 of the other 25 selective. Where all the functionals agreed it was right for 19 of 38. On 24 further cases it got 11, as does that same guess. This tests the slabs, the energies and that rule together, and says nothing of any one energy's accuracy. The simpler comparisons of rates that are given here weren't tested themselves, and neither they nor the methods' agreement should be read as a forecast of whether or where a film grows. Each surface is one small, ideal patch, which is taken to stay as it is. A rate is that of the most reactive site that was found, however scarce, so a face with few such sites can seem as reactive as one with many. Steps, grain boundaries, dirt, later reactions, the precursor's decomposition in the gas and the growth of nuclei are left out, so a ratio of first steps' rates isn't a film's selectivity."], "members": [{"member": "amorphous Al₂O₃ with 7.2 OH per nm²", "note": "By r²SCAN+rVV10, on Cu(111) the precursor is taken up by reacting (CoCp₂ → C₁₀H₉Co* + H*, by C–H scission), at about 10^1 s⁻¹. On Cu(111) that holds only if the H that it loses doesn't return. On Al₂O₃ the precursor is taken up by reacting (O–H* + CoCp₂ → O–Co(C₅H₅)* + CpH), at about 10^-5 s⁻¹. Its calculated uptake is at least tenfold faster on Cu(111) by all 3 methods. Its reaction on Cu(111) has these doubts. Its reaction energy is that of a lower form of the product, to which no way was calculated. Its reaction on Al₂O₃ has these doubts. The total spin changes on its way, and that crossing wasn't calculated.", "r²SCAN+rVV10": 5.3, "rev-vdW-DF2": 9.2, "optB88-vdW": 5.8}, {"member": "amorphous HfO₂ with 6.7 OH per nm²", "note": "By r²SCAN+rVV10, on Cu(111) the precursor is taken up by reacting (CoCp₂ → C₁₀H₉Co* + H*, by C–H scission), at about 10^1 s⁻¹. On Cu(111) that holds only if the H that it loses doesn't return. On HfO₂ the precursor is taken up by reacting (O–H* + CoCp₂ → O–Co(C₅H₅)* + CpH), at about 10^-5 s⁻¹. Its calculated uptake is at least tenfold faster on Cu(111) by all 3 methods. Its reaction on Cu(111) has these doubts. Its reaction energy is that of a lower form of the product, to which no way was calculated. Its reaction on HfO₂ has these doubts. The total spin changes on its way, and that crossing wasn't calculated.", "r²SCAN+rVV10": 5.0, "rev-vdW-DF2": 6.2, "optB88-vdW": 3.2}, {"member": "amorphous SiO₂ with 4.1 OH per nm²", "note": "By r²SCAN+rVV10, on Cu(111) the precursor is taken up by reacting (CoCp₂ → C₁₀H₉Co* + H*, by C–H scission), at about 10^1 s⁻¹. On Cu(111) that holds only if the H that it loses doesn't return. On SiO₂ the precursor is taken up by reacting (O–H* + CoCp₂ → O–Co(C₅H₅)* + CpH), at about 10^-1 s⁻¹. Its calculated uptake is at least tenfold faster on Cu(111) by r²SCAN+rVV10 and rev-vdW-DF2, but within tenfold on the two by optB88-vdW. Its reaction on Cu(111) has these doubts. Its reaction energy is that of a lower form of the product, to which no way was calculated. Its reaction on SiO₂ has these doubts. The total spin changes on its way, and that crossing wasn't calculated.", "r²SCAN+rVV10": 1.6, "rev-vdW-DF2": 4.2, "optB88-vdW": 0.6}, {"member": "amorphous Si₃N₄ with 4.3 NH₂ and 4.3 NH per nm²", "note": "By r²SCAN+rVV10, on Cu(111) the precursor is taken up by reacting (CoCp₂ → C₁₀H₉Co* + H*, by C–H scission), at about 10^1 s⁻¹. On Cu(111) that holds only if the H that it loses doesn't return. On Si₃N₄ the precursor is taken up by reacting (N–H* + CoCp₂ → N–Co(C₅H₅)* + CpH), at about 10^-8 s⁻¹. On Si₃N₄ that reaction may have an easier way than the one that is given, so the rate may be too low. Its calculated uptake is at least tenfold faster on Cu(111) by all 3 methods. Its reaction on Cu(111) has these doubts. Its reaction energy is that of a lower form of the product, to which no way was calculated. Its reaction on Si₃N₄ has these doubts. The total spin changes on its way, and that crossing wasn't calculated. A path with a saddle 0.25 eV lower was passed over, for its poorer product or its other stages.", "r²SCAN+rVV10": 8.6, "rev-vdW-DF2": 11.2, "optB88-vdW": 8.7}, {"member": "methylated amorphous SiO₂ (a model of SiOCH), with 2.8 Si–CH₃ and 1.4 OH per nm²", "note": "By r²SCAN+rVV10, on Cu(111) the precursor is taken up by reacting (CoCp₂ → C₁₀H₉Co* + H*, by C–H scission), at about 10^1 s⁻¹. On Cu(111) that holds only if the H that it loses doesn't return. On SiOCH the precursor is taken up by reacting (O–H* + CoCp₂ → O–Co(C₅H₅)* + CpH), at about 10^-5 s⁻¹. Its calculated uptake is at least tenfold faster on Cu(111) by all 3 methods. Its reaction on Cu(111) has these doubts. Its reaction energy is that of a lower form of the product, to which no way was calculated. Its reaction on SiOCH has these doubts. The total spin changes on its way, and that crossing wasn't calculated.", "r²SCAN+rVV10": 6.0, "rev-vdW-DF2": 7.4, "optB88-vdW": 4.5}], "agreement": {"margin": 1.0, "all methods": {"on_each_member's_sign": {"agree": 4, "disagree": 0, "too_close_to_tell": 1}, "on_each_pair's_order": {"agree": 7, "disagree": 0, "too_close_to_tell": 3}}, "rev-vdW-DF2 against r²SCAN+rVV10": {"on_each_member's_sign": {"agree": 5, "disagree": 0}, "on_each_pair's_order": {"agree": 7, "disagree": 0, "too_close_to_tell": 3}, "mean_difference": 2.34, "mean_absolute_difference_as_percent_of_the_mean_size": 44.2, "mean_absolute_difference_in_changes_between_members_as_percent_of_their_mean_size": 44.0}, "optB88-vdW against r²SCAN+rVV10": {"on_each_member's_sign": {"agree": 4, "disagree": 0, "too_close_to_tell": 1}, "on_each_pair's_order": {"agree": 7, "disagree": 0, "too_close_to_tell": 3}, "mean_difference": -0.74, "mean_absolute_difference_as_percent_of_the_mean_size": 18.5, "mean_absolute_difference_in_changes_between_members_as_percent_of_their_mean_size": 41.3}}}, {"quantity": "the precursor's binding energy on the first clean surface less that on the second, in eV, which is negative where the first binds it more strongly", "methods_and_checks": ["Plane-wave PAW DFT, on periodic slabs. Learned potentials quenched any glass and proposed the poses and paths, and r²SCAN+rVV10 refined the lowest, so it gives the structures, bond lengths and charges. The other functionals' energies are single points on those structures, with hybrids only where the slab has a gap. A lower pose or path may exist, and only a few sorts of first reaction were searched. This method's transition states missed our check against measurements: r²SCAN+rVV10 put 18 of 19, mostly of small molecules on silicon and metals, lower against the gas than experiments do, and was off by 0.38 eV on average (76% of their mean size, or 3.7 decades in a rate at 250 °C), and rev-vdW-DF2 by 0.30 eV (59%). A second check judged r²SCAN+rVV10's mean errors by pass marks that we fixed beforehand. Its measurements are mostly of small molecules, and its desorptions mostly of weakly bound ones, near 200 K. The 55 free-energy barriers to desorption from metals were 22% off, mostly too high, which passes, but is no better than guessing one value for all (rev-vdW-DF2 was 30% off, mostly too low, and misses). Without Au and Ag r²SCAN+rVV10's error is 32%, which would miss. The 31 on bare oxides and graphite were 18% off, which passes (rev-vdW-DF2 was 29% off, and misses). The 20 prefactors of desorption were 1.5 decades off, mostly too high, which only just passes, but is no better than guessing one value for all. The 16 free-energy barriers to a first reaction on metals were 26% off, mostly too low, which misses (rev-vdW-DF2 was 26% off, mostly too low, and misses). The 14 free-energy barriers to a layer's decomposition on metals were 51% off, mostly too high, which misses, and is no better than guessing one value for all (rev-vdW-DF2 was 50% off, and misses). The worst was four times too high, in a perfect layer that left its fragments no free site, and 3 more layers gave no value. The 10 chances that a precursor reacts at a collision were 4.2 decades off, too high in 8, which misses, and is no better than guessing one value for all (rev-vdW-DF2 was 4.0 decades off, too high in 8, and misses). About half of those references are our estimates from the dose that saturates a face, whereas the calculation is for its best site. The 12 chances that H₂ or CH₄ reacts at a collision with a metal were 1.6 decades off, too high in 12, which passes (rev-vdW-DF2 was 1.0 decades off, too high in 10, and passes). The 43 full layers' densities were 27% off, which misses. On metals the outcome was right for 42 of 43 molecules that react on heating, and 18 of 27 that leave whole, which misses. Another 5 of its slowest cases hadn't ended. No rate was checked for a precursor of Mo, Ru or Hf, on a native oxide, or for any precursor on a layer. These are calculated steps on ideal slabs, and no forecast of whether or where a film grows, even where the methods agree. A rule that we built on such steps called 22 of 50 published cases of selective deposition rightly (44%), where always saying “no selectivity” gets 25."], "members": [{"member": "amorphous Al₂O₃ with 7.2 OH per nm²", "r²SCAN+rVV10": -0.26, "rev-vdW-DF2": -0.3, "optB88-vdW": -0.12}, {"member": "amorphous HfO₂ with 6.7 OH per nm²", "r²SCAN+rVV10": -0.09, "rev-vdW-DF2": -0.18, "optB88-vdW": 0.02}, {"member": "amorphous SiO₂ with 4.1 OH per nm²", "r²SCAN+rVV10": -0.23, "rev-vdW-DF2": -0.26, "optB88-vdW": -0.06}, {"member": "amorphous Si₃N₄ with 4.3 NH₂ and 4.3 NH per nm²", "r²SCAN+rVV10": -0.4, "rev-vdW-DF2": -0.44, "optB88-vdW": -0.31}, {"member": "methylated amorphous SiO₂ (a model of SiOCH), with 2.8 Si–CH₃ and 1.4 OH per nm²", "r²SCAN+rVV10": -0.44, "rev-vdW-DF2": -0.47, "optB88-vdW": -0.31}], "agreement": {"margin": 0.05, "all methods": {"on_each_member's_sign": {"agree": 4, "disagree": 0, "too_close_to_tell": 1}, "on_each_pair's_order": {"agree": 8, "disagree": 0, "too_close_to_tell": 2}}, "rev-vdW-DF2 against r²SCAN+rVV10": {"on_each_member's_sign": {"agree": 5, "disagree": 0}, "on_each_pair's_order": {"agree": 8, "disagree": 0, "too_close_to_tell": 2}, "mean_difference": -0.046, "mean_absolute_difference_as_percent_of_the_mean_size": 16.2, "mean_absolute_difference_in_changes_between_members_as_percent_of_their_mean_size": 14.9}, "optB88-vdW against r²SCAN+rVV10": {"on_each_member's_sign": {"agree": 4, "disagree": 0, "too_close_to_tell": 1}, "on_each_pair's_order": {"agree": 8, "disagree": 0, "too_close_to_tell": 2}, "mean_difference": 0.128, "mean_absolute_difference_as_percent_of_the_mean_size": 45.1, "mean_absolute_difference_in_changes_between_members_as_percent_of_their_mean_size": 21.8}}}]}